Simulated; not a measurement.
{"formula": "CuGa4AlTe8", "space_group": "P-42m", "property": "effective masses", "method": {"name": "r²SCAN+rVV10 without spin–orbit coupling or phonons, as the bare bands' conductivity masses, averaged over each edge's carriers at 300 K", "program": "The DFT code and BoltzTraP2 26.3.1", "known_error": "In our tests against HSE06 with spin–orbit coupling, r²SCAN's mean masses were 8% off for the electrons of 12 semiconductors and 13% off for the holes of nine, which were mostly too light."}, "notes": ["A carrier's mass is the harmonic mean over directions.", "The distance to the next band is the least at one k-point, among the states within 0.1 eV of the edge.", "Spin–orbit coupling on its heavy atoms can change the masses markedly.", "Spin–orbit coupling splits a degenerate valence top, and can make the holes' density-of-states mass lighter.", "The remaining notes are on the crystal's structure and ground state.", "The ground state's two gaps alone don't show whether spin–orbit coupling has inverted the bands.", "r²SCAN+rVV10 puts Cu's and Ag's filled d levels too high, so such a compound's gap is typically 0.6 to 1.1 eV too narrow, and can close.", "With spin–orbit coupling a gap in r²SCAN+rVV10 is usually too narrow, unless the bands are inverted, so it needn't be nearer the real one than the gap without."], "values": {"electron_mass_mₑ": 0.34, "electron_masses_by_direction_mₑ": {"in the ab plane": 0.4, "along c": 0.26}, "electron_density_of_states_mass_mₑ": 0.35, "effective_density_of_conduction_states_at_300_K_per_cm3": 5.1e+18, "conduction_bottom_at": "Γ", "distance_to_the_next_conduction_band_eV": 0.0, "hole_mass_mₑ": 0.69, "hole_masses_by_direction_mₑ": {"in the ab plane": 0.52, "along c": 2.0}, "hole_density_of_states_mass_mₑ": 4.1, "effective_density_of_valence_states_at_300_K_per_cm3": 2.1e+20, "valence_top_at": "Γ", "distance_to_the_next_valence_band_eV": 0.0}, "structure": {"cell": {"a": 5.908, "c": 11.949}, "sites": [["Cu", "1a", 0, 0, 0], ["Ga", "4m", 0, 0.5, 0.2434], ["Al", "1b", 0.5, 0.5, 0.5], ["Te", "4n", 0.2321, 0.2321, 0.3837], ["Te", "4n", 0.261, 0.261, 0.887]], "relaxed_in": "r²SCAN+rVV10", "starting_structure": "a calculated one, made by putting other elements into a structure from the Materials Project or the Crystallography Open Database and relaxing it with the learned potential PET-OMat"}, "ground_state": {"method": "r²SCAN+rVV10", "program": "dft", "energy_above_hull_meV_per_atom": 8, "magnetic_order": "none"}, "notes_on_the_results": {"notes": ["Two bands meet at the valence top, to within 5 meV."]}, "run_times": {"this_property": ["r²SCAN+rVV10 single point with band energies, 6 runs (14 atoms, 64 k-points): from 10 s (bands at 24 k-points) to 71 s (bands at 320 k-points) on 16 vCPUs (AMD EPYC), summing to 4.3 min.", "r²SCAN+rVV10 single point with band energies (14 atoms, 64 k-points, bands at 1 k-point): 20 s on 4 vCPUs (AMD EPYC).", "BoltzTraP2, band interpolation and Boltzmann transport (14 atoms, 5 bands, 605 irreducible k-points): 8 s on 4 vCPUs (AMD EPYC).", "Together these used 71 vCPU-minutes."]}}